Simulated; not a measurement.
{"formula": "Hf6AuSn", "space_group": "Pm-3", "property": "plasma frequency and Fermi velocity", "method": {"name": "r²SCAN", "program": "The DFT code and BoltzTraP2 26.3.1", "known_error": "In our tests on 28 metals, its plasma frequencies missed the measured ones by 13% in the median and were mostly too high, most of all in the magnets Fe and FeSn, at 1.7 and 2.6 times the measured."}, "notes": ["BoltzTraP2 interpolated the bands from 195 irreducible k-points. The sums over the Fermi surface are at 300 K, without spin–orbit coupling. The plasma frequency is Drude's, unscreened. All electrons are taken to have one mean free path λ, which isn't calculated. Correlations that make electrons heavier are left out."], "structure": {"cell": {"a": 5.499}, "sites": [["Hf", "6f", 0.2461, 0, 0.5], ["Au", "1a", 0, 0, 0], ["Sn", "1b", 0.5, 0.5, 0.5]], "relaxed_in": "r²SCAN", "starting_structure": "a calculated one from the Alexandria database"}, "values": {"plasma_frequency_eV": 2.27, "rms_fermi_velocity_1e5_m_per_s": 2.9, "resistivity_times_mean_free_path_1e-16_ohm_m2": 31.5}, "ground_state": {"method": "r²SCAN", "program": "dft", "energy_above_hull_meV_per_atom": 33, "magnetic_order": "none"}, "notes_on_the_results": {"notes": ["On their own k-mesh, these sums have 0.49 states per eV and atom at the Fermi level."]}, "run_times": {"this_property": ["r²SCAN single point with band energies, 2 runs (8 atoms, 250 k-points): 15 s (bands at 35 k-points) and 18 s (bands at 88 k-points) on 4 vCPUs (AMD EPYC).", "r²SCAN single point with band energies, 3 runs (8 atoms, 250 k-points): from 13 s (bands at 195 k-points) to 20 s (bands at 320 k-points) on 16 vCPUs (AMD EPYC), summing to 50 s.", "BoltzTraP2, band interpolation and Boltzmann transport, 3 runs (8 atoms): from 3 s (9 bands, 35 irreducible k-points) to 3 s (9 bands, 195 irreducible k-points) on 4 vCPUs (AMD EPYC), summing to 9 s.", "Together these used 16 vCPU-minutes."]}}